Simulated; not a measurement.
{"formula": "HgNiO2", "space_group": "R-3m", "property": "orbital make-up of the electronic states", "method": {"name": "r²SCAN+U (U = 2.4 eV on Ni), with Löwdin's projections of the states", "program": "our DFT code", "known_error": "In our tests on eleven compounds of Cr to Ni, VASP's U, which acts on other orbitals than our DFT code's, gave the d states 1 to 9 points more of the valence edge, in one made the lowest empty state another band's, and moved the d states' centre up by up to 0.4 eV and the anion's p down by up to 0.6 in the five where those were compared, while another choice of orbitals often changes a share by 10 to 60% of itself."}, "notes": ["Our DFT code projects the states on free atoms' orbitals, made orthogonal by Löwdin's method, and our own script averages over energy, so counts and shares are approximate.", "A shell's centre is the mean energy of the middle 80% of its filled states, over all its element's atoms, and its marks are the means around their 10% and 90% points. Its count includes its share of the bonds, so a formally empty shell has one too.", "What a shell has below the lowest energy that is counted, as in the 2s bands of N, O and F, is left out, so its count can be short.", "Energies are from the valence-band top, and states are counted down to −12 eV, or −17 for Hg 5d. A shell may have gaps between its marks, so its centre is a mean and needn't be a level. Weight in a distant band can pull a mark far out, and the centre too.", "The U lowers the filled states of the shell that it acts on and raises the empty ones, so these figures depend on its size.", "The shares of the highest filled and the lowest empty state are means over any states that are degenerate with them. Those within 0.3 eV can differ, since a flatter band nearby can outweigh that state.", "These states are calculated without spin–orbit coupling, which would split Hg 5d.", "The remaining notes are on the crystal's structure and ground state.", "In our tests on oxides of divalent Mn or Ni, the gap in r²SCAN with a U was mostly too narrow, by up to 1.8 eV.", "r²SCAN+U can choose the wrong magnetic order, or give one to a crystal that really has none."], "caution": "Some of these results are doubtful; see the notes after them.", "values": {"filled_shells": {"Hg 5d": {"electrons_per_atom": 9.6, "centre_eV": -7.46, "lower_mark_eV": -8.3, "upper_mark_eV": -5.4}, "Ni 3d": {"electrons_per_atom": 8.2, "centre_eV": -2.65, "lower_mark_eV": -5.1, "upper_mark_eV": -1.0}, "O 2p": {"electrons_per_atom": 5.1, "centre_eV": -3.16, "lower_mark_eV": -6.7, "upper_mark_eV": -0.8}}, "shares_within_0.3_eV_of_the_valence_band_top_percent": {"O 2p": 65, "Ni 3d": 29, "Hg 5d": 3, "the rest": 3}, "shares_within_0.3_eV_of_the_conduction_band_bottom_percent": {"O 2p": 16, "Hg 5d": 6, "Ni 3d": 2, "the rest": 76}, "shares_of_the_highest_filled_state_percent": {"O 2p": 67, "Ni 3d": 28, "Hg 5d": 3, "the rest": 2}, "shares_of_the_lowest_empty_state_percent": {"O 2p": 28, "Hg 5d": 17, "Ni 3d": 3, "the rest": 52}}, "structure": {"cell": {"a": 3.157, "c": 17.986}, "sites": [["Hg", "3a", 0, 0, 0], ["Ni", "3b", 0, 0, 0.5], ["O", "6c", 0, 0, 0.1107]], "relaxed_in": "r²SCAN+U (U = 2.4 eV on Ni)", "starting_structure": "a calculated one from the Materials Project"}, "ground_state": {"method": "r²SCAN+U", "program": "our DFT code", "energy_above_hull_meV_per_atom": 12, "magnetic_order": "antiferromagnetic"}, "notes_on_the_results": {"notes": ["The rest of the states lies in shells that aren't named, such as most elements' outer s, or in no orbital, as between the atoms. At the conduction-band bottom it is so large that the named shells are a poor description. Most metals' empty p shells aren't projected on, so their neighbours' counts and shares take in part of that weight.", "The remaining notes are on the crystal's structure and ground state.", "In its magnetic order, a distortion strains the crystal by up to 0.8% and shifts atoms by up to 0.02 Å, which is averaged out in the structure that is given."]}, "run_times": {"this_property": ["Our DFT code, r²SCAN+U single point with density of states (16 atoms, 5×5×5 k-mesh, 1,100-point k-mesh for the density of states, spin-polarised): 2.2 min on 16 vCPUs (Intel Xeon)."]}}